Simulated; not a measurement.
{"material": "amorphous SiO₂/largely crystalline HfO₂ with an oxide layer of 75% P and 25% Pa", "family": "dipole layers between amorphous silica and largely crystalline hafnia", "design": {"dopant": "P", "codopant": "Pa", "share": 25}, "added_cations_1e14_per_cm2": {"P": 5.44, "Pa": 1.81}, "method": "Learned potentials made this structure. NEP89 quenched the two films, and PET-MAD relaxed them, and then, with every mass set to 25 u, melted the middle of the stack at 5000 K, held it at 3200 K for 4.5 ps, cooled it to 1400 K in 9 ps and then to 100 K, and relaxed it. r²SCAN at 500 eV (PAW, Γ point, dipole correction) then relaxed it for up to 12 steps, towards 0.12 eV/Å. Atoms tagged 0 stayed where the potentials put them, and those tagged 2 moved as one body. The undoped stacks' and crystalline oxides' values were calculated beforehand in the DFT code, with the same PAW files. A threshold shift is the vacuum step of a blank, which is the same stack with a layer of HfO₂, less this stack's. In trials with P alone, no chain of bonds joined the silica to the hafnia in 3 of 16 cells. The shift of such a cell is that of two separate faces with the oxide between them, and not of a bonded gate stack.", "check_against_measurements": "This method missed its check: for six elements, differences between mean shifts were 0.32 V off, where 0.25 was allowed and predicting no change gives 0.44. That supports a large change's direction, and not its size. The other quantities are unchecked. No measured shift was compared for P. No measured shift was compared for Pa.", "limits": "There is no silicon channel, gate metal or fixed charge, and the layer was put at the interface by hand. The potentials have no explicit long-range electrostatics. PET-MAD's energies favour large dipoles more than r²SCAN's do, so it probably exaggerates differences between layers. The slab's free faces can set its gap. The melt's height is fixed by an assumed volume for each oxide, which the added thickness mostly repeats.", "note": "This is one small glass. Its step scatters from glass to glass by 0.6 to 1.2 V, depending on the layer, so only the mean of many is a prediction. A state's shares are as the DFT code divides it among the atoms, and another division would give other shares.", "zero_of_the_shifts": "The blank only adds HfO₂ to HfO₂, which should shift nothing, yet its vacuum step lies 0.26 ± 0.05 V from that of the stack with no layer, for an unknown cause. So the zero of these shifts is unsure by about that much, and those from the blank were mostly more negative than the measured ones.", "threshold_shift_of_all_cells_V": {"mean": -0.594, "standard_error": 0.094, "cells": 126, "mean_from_the_stack_with_no_layer": -0.326}, "r2SCAN": {"vacuum_step_hafnia_less_silica_eV": 0.72, "slab_gap_eV": 2.365, "highest_filled_state_shares": {"Si": 0.0, "O": 0.96, "Hf": 0.04, "P": 0.0, "Pa": 0.0}, "lowest_empty_state_shares": {"Si": 0.0, "O": 0.09, "Hf": 0.0, "P": 0.0, "Pa": 0.91}, "threshold_shift_V": -2.741, "largest_force_left_eV_per_angstrom": 1.122, "dopants": {"P": {"effective_coordination_number": 3.87, "oxygen_bond_angstrom": 1.537, "share_of_its_oxygens_on_Si": 0.23, "share_of_its_oxygens_on_Hf": 0.5}, "Pa": {"effective_coordination_number": 5.07, "oxygen_bond_angstrom": 2.154, "share_of_its_oxygens_on_Si": 0.17, "share_of_its_oxygens_on_Hf": 0.75}}, "Si_O_Si_bridges": 44, "oxygens_on_one_Si": 8, "O_O_bonds": 0}, "structure_from_the_learned_potentials": {"cell_angstrom": [10.5, 10.5, 30.0], "elements": "Si O O Si O O Si O O O O O O O O O O O Si Si O Si O O O O Si Si O O Si O O Si Si O Si O Si Si O O O O Si Si O O O O O O O Si Si O O O Si Si Si O O Si O O O Si O O O Si O Hf Hf O Hf O O O Hf O O Hf O O O O O O Hf Hf Hf O O O O Hf O Hf Hf O O Hf Hf O O Hf O Hf Hf O Hf O Hf O Hf O O O O O Hf O O Hf O O O Hf O O O O O O O O O O O Hf O Hf P P Pa O O P O P Pa O O O O P O O O O O O O O O O O P O O", "tags": "1101100101110010011011110110010001000101000001111001001000110110100010101112221221122122211212112222111212211222211211112211221211212112212211121111111111111111111111111111", "positions_angstrom": [[4.243, 5.941, 15.467], [3.149, 6.73, 9.729], [6.627, 9.704, 5.401], [9.642, 2.005, 11.901], [7.294, 6.701, 12.011], [6.718, 4.893, 7.595], [4.509, 2.993, 8.308], [5.906, 2.872, 9.112], [7.6, 8.615, 7.693], [0.448, 1.036, 12.084], [4.946, 5.852, 11.558], [7.114, 9.671, 10.031], [5.556, 5.339, 5.258], [1.045, 4.351, 5.918], [4.323, 9.877, 9.957], [8.348, 3.036, 8.258], [1.243, 9.675, 5.532], [7.155, 4.82, 10.187], [1.721, 6.475, 10.523], [0.204, 8.68, 6.308], [3.965, 6.496, 13.942], [8.39, 10.118, 10.929], [3.524, 7.074, 16.386], [0.862, 7.814, 10.22], [4.457, 6.346, 7.377], [8.344, 1.132, 11.449], [3.833, 6.727, 12.362], [7.862, 9.688, 6.478], [9.864, 2.401, 6.221], [1.093, 5.027, 10.136], [4.021, 10.445, 8.418], [7.293, 3.114, 5.81], [2.915, 6.08, 5.285], [0.895, 3.437, 9.882], [3.371, 5.82, 8.44], [4.822, 3.277, 6.728], [7.117, 3.914, 8.839], [9.659, 9.984, 9.944], [1.555, 5.878, 6.174], [6.367, 6.107, 10.817], [3.652, 4.265, 8.858], [3.831, 10.454, 5.297], [1.917, 5.953, 7.755], [3.85, 1.557, 8.507], [6.113, 4.17, 6.256], [1.753, 0.913, 11.127], [6.142, 7.22, 9.622], [9.962, 6.679, 12.19], [3.918, 8.348, 11.906], [1.891, 1.73, 6.15], [5.171, 9.845, 7.436], [2.009, 2.417, 10.552], [8.015, 0.734, 6.966], [0.844, 2.901, 6.655], [8.674, 7.468, 11.632], [9.223, 9.119, 5.8], [2.683, 10.059, 7.582], [0.941, 3.118, 8.268], [0.49, 9.212, 9.48], [7.342, 8.258, 9.235], [2.395, 0.167, 6.095], [2.309, 6.333, 12.02], [8.587, 9.022, 12.125], [8.362, 2.306, 6.787], [1.589, 10.339, 9.92], [4.749, 7.971, 5.378], [0.517, 7.113, 5.917], [4.431, 6.442, 5.763], [8.634, 7.518, 9.973], [0.293, 8.938, 7.915], [10.022, 3.062, 10.721], [5.069, 9.499, 5.837], [10.446, 0.517, 21.104], [7.533, 6.8, 15.791], [5.784, 10.326, 14.522], [3.693, 9.242, 22.923], [4.811, 7.494, 23.212], [6.176, 0.491, 24.684], [4.888, 7.452, 21.11], [3.692, 5.747, 22.923], [4.808, 0.493, 23.209], [5.835, 5.79, 15.641], [7.754, 0.887, 14.463], [7.474, 9.236, 24.312], [3.693, 2.245, 22.921], [5.103, 6.042, 18.842], [8.944, 5.74, 22.924], [6.22, 2.237, 22.726], [8.618, 0.487, 24.734], [2.019, 0.306, 19.751], [8.848, 7.664, 19.48], [2.226, 9.241, 24.316], [1.003, 9.19, 20.615], [3.369, 3.995, 24.736], [3.07, 2.534, 20.327], [5.083, 4.083, 21.129], [8.618, 3.985, 24.733], [4.808, 3.996, 23.209], [8.623, 7.489, 24.74], [7.471, 2.236, 24.31], [1.13, 2.071, 20.515], [0.4, 0.452, 17.168], [1.503, 10.369, 14.611], [2.223, 2.243, 24.311], [6.007, 5.767, 20.534], [0.927, 3.993, 24.685], [8.945, 9.236, 22.923], [3.584, 7.313, 18.516], [2.785, 9.386, 17.34], [10.062, 7.488, 23.215], [10.058, 3.988, 23.21], [0.974, 9.232, 22.732], [7.474, 5.737, 24.312], [3.248, 2.202, 16.98], [6.005, 9.069, 20.591], [3.375, 7.495, 24.742], [6.774, 9.39, 17.519], [7.602, 9.487, 19.436], [7.81, 7.507, 17.632], [5.135, 0.402, 20.975], [6.222, 9.235, 22.728], [6.181, 7.489, 24.686], [2.231, 0.696, 17.844], [10.248, 9.131, 18.781], [6.177, 3.991, 24.684], [2.223, 5.744, 24.315], [9.556, 5.714, 19.161], [0.97, 2.237, 22.728], [10.116, 7.773, 21.025], [4.946, 2.312, 20.314], [6.221, 5.738, 22.727], [0.904, 7.232, 14.155], [0.971, 5.737, 22.73], [5.884, 0.473, 16.57], [1.219, 2.594, 18.551], [3.369, 0.494, 24.734], [8.943, 2.236, 22.92], [2.453, 5.572, 18.415], [0.932, 7.488, 24.691], [0.928, 0.493, 24.685], [5.535, 2.631, 18.409], [2.124, 4.014, 17.41], [7.364, 7.288, 20.67], [10.059, 0.487, 23.21], [9.081, 4.337, 19.595], [4.246, 9.822, 11.536], [5.29, 2.62, 16.302], [0.309, 4.291, 16.594], [6.667, 8.647, 15.537], [10.242, 6.332, 13.756], [9.076, 3.414, 18.238], [9.366, 3.885, 16.735], [2.178, 8.756, 15.251], [8.64, 10.108, 17.058], [7.653, 4.394, 20.092], [9.155, 2.636, 13.338], [8.397, 4.975, 16.43], [8.199, 2.324, 14.533], [0.05, 8.553, 16.401], [5.473, 10.249, 12.29], [4.903, 1.705, 14.584], [3.626, 4.485, 15.9], [2.4, 8.052, 19.903], [9.131, 2.577, 15.867], [5.187, 8.825, 18.694], [7.07, 3.294, 14.724], [8.93, 6.914, 14.399], [3.063, 0.276, 11.92], [10.033, 3.633, 20.586], [10.068, 9.671, 17.293], [4.124, 9.375, 14.583], [10.43, 4.892, 13.932]]}, "structure_after_r2SCAN": {"cell_angstrom": [10.5, 10.5, 30.0], "elements": "Si O O Si O O Si O O O O O O O O O O O Si Si O Si O O O O Si Si O O Si O O Si Si O Si O Si Si O O O O Si Si O O O O O O O Si Si O O O Si Si Si O O Si O O O Si O O O Si O Hf Hf O Hf O O O Hf O O Hf O O O O O O Hf Hf Hf O O O O Hf O Hf Hf O O Hf Hf O O Hf O Hf Hf O Hf O Hf O Hf O O O O O Hf O O Hf O O O Hf O O O O O O O O O O O Hf O Hf P P Pa O O P O P Pa O O O O P O O O O O O O O O O O P O O", "tags": "1101100101110010011011110110010001000101000001111001001000110110100010101112221221122122211212112222111212211222211211112211221211212112212211121111111111111111111111111111", "positions_angstrom": [[4.448, 6.251, 15.492], [3.206, 6.753, 9.709], [6.627, 9.704, 5.401], [9.684, 2.134, 11.839], [7.451, 6.677, 12.022], [6.718, 4.893, 7.595], [4.509, 2.993, 8.308], [5.907, 2.874, 9.103], [7.6, 8.615, 7.693], [0.488, 1.158, 12.07], [5.028, 5.949, 11.624], [7.169, 9.76, 9.97], [5.556, 5.339, 5.258], [1.045, 4.351, 5.918], [4.329, 9.882, 9.932], [8.348, 3.036, 8.258], [1.243, 9.675, 5.532], [7.157, 4.831, 10.178], [1.779, 6.542, 10.527], [0.204, 8.68, 6.308], [3.986, 6.7, 13.967], [8.428, 10.206, 10.893], [3.772, 7.421, 16.381], [0.989, 7.914, 10.181], [4.457, 6.346, 7.377], [8.405, 1.223, 11.427], [3.892, 6.835, 12.388], [7.862, 9.688, 6.478], [9.864, 2.401, 6.221], [1.143, 5.1, 10.112], [4.021, 10.445, 8.418], [7.293, 3.114, 5.81], [2.915, 6.08, 5.285], [0.954, 3.512, 9.856], [3.371, 5.82, 8.44], [4.822, 3.277, 6.728], [7.117, 3.914, 8.839], [9.713, 10.063, 9.932], [1.555, 5.878, 6.174], [6.443, 6.141, 10.862], [3.652, 4.265, 8.858], [3.831, 10.454, 5.297], [1.917, 5.953, 7.755], [3.85, 1.557, 8.507], [6.113, 4.17, 6.256], [1.787, 1.008, 11.101], [6.208, 7.262, 9.676], [10.166, 6.873, 12.077], [3.985, 8.442, 11.9], [1.891, 1.73, 6.15], [5.171, 9.845, 7.436], [2.069, 2.51, 10.544], [8.015, 0.734, 6.966], [0.844, 2.901, 6.655], [8.765, 7.551, 11.626], [9.223, 9.119, 5.8], [2.683, 10.059, 7.582], [0.941, 3.118, 8.268], [0.538, 9.288, 9.463], [7.385, 8.305, 9.251], [2.395, 0.167, 6.095], [2.397, 6.388, 12.001], [8.575, 9.112, 12.088], [8.362, 2.306, 6.787], [1.613, 10.455, 9.877], [4.749, 7.971, 5.378], [0.517, 7.113, 5.917], [4.431, 6.442, 5.763], [8.698, 7.598, 9.963], [0.293, 8.938, 7.915], [10.058, 3.131, 10.617], [5.069, 9.499, 5.837], [10.485, 0.904, 20.81], [7.734, 7.128, 15.551], [5.906, 10.631, 14.355], [3.742, 9.613, 22.624], [4.859, 7.865, 22.913], [6.224, 0.862, 24.385], [4.927, 7.79, 20.721], [3.74, 6.118, 22.624], [4.857, 0.864, 22.91], [6.053, 6.102, 15.432], [7.976, 1.223, 14.37], [7.523, 9.607, 24.013], [3.742, 2.616, 22.622], [5.269, 6.312, 18.579], [8.992, 6.111, 22.624], [6.268, 2.608, 22.426], [8.667, 0.858, 24.435], [2.09, 0.662, 19.456], [8.925, 7.984, 19.262], [2.274, 9.612, 24.017], [1.046, 9.586, 20.348], [3.418, 4.366, 24.436], [3.183, 3.028, 19.808], [5.147, 4.438, 20.84], [8.667, 4.356, 24.434], [4.857, 4.366, 22.91], [8.672, 7.86, 24.441], [7.519, 2.607, 24.011], [1.239, 2.385, 20.231], [0.24, 0.904, 17.146], [2.152, 11.078, 15.453], [2.272, 2.614, 24.012], [6.157, 6.074, 20.27], [0.976, 4.364, 24.386], [8.994, 9.607, 22.624], [3.723, 7.668, 18.614], [2.767, 9.511, 17.426], [10.111, 7.859, 22.916], [10.107, 4.359, 22.911], [1.023, 9.603, 22.433], [7.522, 6.108, 24.013], [3.494, 2.515, 16.982], [6.097, 9.435, 20.332], [3.423, 7.866, 24.443], [6.836, 9.645, 17.283], [7.677, 9.835, 19.154], [7.88, 7.782, 17.392], [5.178, 0.763, 20.683], [6.27, 9.606, 22.429], [6.23, 7.86, 24.387], [2.209, 1.022, 17.435], [10.288, 9.396, 18.507], [6.226, 4.362, 24.385], [2.271, 6.114, 24.016], [9.678, 6.074, 18.907], [1.018, 2.608, 22.428], [10.172, 8.138, 20.765], [5.047, 2.675, 20.019], [6.27, 6.109, 22.428], [1.079, 8.142, 13.715], [1.02, 6.108, 22.431], [5.973, 0.751, 16.357], [1.226, 2.855, 18.273], [3.418, 0.865, 24.435], [8.991, 2.607, 22.621], [2.53, 5.984, 18.448], [0.98, 7.859, 24.392], [0.976, 0.864, 24.386], [5.829, 2.953, 18.176], [2.415, 4.32, 17.555], [7.426, 7.674, 20.443], [10.108, 0.858, 22.911], [9.217, 4.692, 19.337], [4.285, 9.903, 11.506], [5.425, 2.919, 16.138], [0.663, 4.626, 16.509], [6.796, 8.942, 15.251], [10.593, 6.959, 13.659], [9.209, 3.814, 17.963], [9.701, 4.292, 16.519], [2.439, 9.078, 15.355], [8.665, 10.326, 16.735], [7.787, 4.748, 19.831], [9.258, 2.997, 13.162], [8.808, 5.41, 16.086], [8.393, 2.665, 14.445], [0.233, 9.046, 16.116], [5.547, 10.411, 12.139], [5.058, 2.004, 14.393], [3.87, 4.804, 15.991], [2.488, 8.402, 19.938], [9.456, 2.983, 15.631], [5.267, 9.17, 18.452], [7.264, 3.619, 14.686], [9.2, 7.417, 14.209], [3.084, 0.339, 11.885], [10.162, 3.999, 20.326], [10.101, 10.043, 17.077], [4.26, 9.636, 14.42], [11.068, 5.653, 14.103]]}, "run_times": ["melt and quench of 2 cells with the learned potential PET-MAD, 64 runs (172 atoms): 2,131 to 17,304 s each on 4 vCPUs (AMD EPYC, Intel Xeon).", "r²SCAN relaxation, 128 runs (172 atoms): 285 to 2,963 s each on 16 vCPUs (AMD EPYC, Intel Xeon).", "HSE06 single point, 4 runs (172 atoms): 396 to 627 s each on 16 vCPUs (AMD EPYC)."]}